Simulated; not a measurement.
{"formula": "Mn3Sn2", "space_group": "Pnma", "property": "surface energy and work function", "of": {"face": "(1 0 0)", "termination": "Sn, with MnSn at 0.25 Å beneath it as cut"}, "method": {"name": "r²SCAN on a slab", "program": "dft", "known_error": "In our r²SCAN tests on four faces of Fe and Ni, work functions were 0.25 to 1.0 eV too low, and Fe's mean surface energy matched measurement; other magnets' are untested."}, "notes": ["The slab was started in the crystal's magnetic order, and no other was tried at the face.", "The surface stress is rough: in our test on one face of a metal, it went from 0.8 to 1.9 N/m with the mesh and the thickness.", "The moments are sizes, for each element's outermost atoms, however deep those lie. Each is within a sphere whose radius is about 0.4 of its atom's shortest bond, so a change in that bond at the face changes the value by that alone.", "The cut breaks 24.7 Mn–Sn (2.68 to 2.91 Å), 8.2 Mn–Mn (2.81 Å) and 4.1 Sn–Sn (3.38 Å) bonds per nm², for the two new faces together.", "The slab is bare and stoichiometric. A learned potential (PET-OMat) chose its cut and starting positions, from which r²SCAN relaxed it. A reconstruction may have been missed, and no other thickness was tried.", "The values leave out spin–orbit coupling.", "The remaining notes are on the crystal's structure and ground state.", "r²SCAN can give a metal moments that are too large, or that the real one lacks, and can choose the wrong order.", "r²SCAN's large moments on Mn made several metals' volumes over 5% too large in our tests."], "caution": "The crystal's structure or ground state is in some doubt; see the notes after the results.", "structure": {"cell": {"a": 7.609, "b": 5.597, "c": 8.669}, "sites": [["Mn", "4c", 0.0892, 0.25, 0.1209], ["Mn", "8d", 0.2339, 0.5074, 0.8691], ["Sn", "4c", 0.4019, 0.25, 0.6408], ["Sn", "4c", 0.4388, 0.25, 0.0954]], "relaxed_in": "r²SCAN", "starting_structure": "a calculated one from the Materials Project", "slab": {"atoms": 40, "thickness_A": 15.2, "surface_cell": {"a": 5.6, "b": 8.67, "gamma": 90.0}}}, "values": {"surface_energy_J_per_m2": 1.06, "work_function_eV": 4.49, "tensile_surface_stress_averaged_over_directions_N_per_m": 0.8, "outer_atoms_move_out_from_slab_middle_A": {"Sn": 0.05}, "moment_within_spheres_of_topmost_atoms_μB": {"Mn": 4.11}, "their_moment_within_spheres_in_the_crystal_μB": {"Mn": 3.47}}, "ground_state": {"method": "r²SCAN", "program": "dft", "energy_above_hull_meV_per_atom": 0, "magnetic_order": "ferromagnetic", "kind_of_order_is_decided_in_this_method": false}, "notes_on_the_results": {"notes": ["Another cut of this face gives 1.21 J/m².", "The remaining notes are on the crystal's structure and ground state.", "Learned potentials relaxed some other structures of this formula and put them higher, and DFT didn't calculate them, so one may still be lower.", "The magnetic order is undecided, since the lowest states are too close to rank with confidence."]}, "run_times": {"this_property": ["The learned potential PET-OMat, first guess at the structure, which DFT may not use (20 atoms): 9 s on 4 vCPUs (AMD EPYC).", "The learned potential PET-OMat, screening and relaxations of candidate slabs, 3 runs (at most 96 atoms): from 70 s (1 face) to 2.6 min (12 faces) on 16 vCPUs (AMD EPYC), summing to 5.0 min.", "r²SCAN relaxation in a fixed cell, 5 runs (40 atoms, spin-polarised, cell with vacuum): from 88 s to 3.4 min (both of those: 35 k-points, 5 steps) on 16 vCPUs (AMD EPYC), summing to 12 min.", "r²SCAN single point, 8 runs (spin-polarised): from 65 s (20 atoms, 630 k-points) to 4.0 min (40 atoms, 80 k-points, cell with vacuum) on 16 vCPUs (AMD EPYC), summing to 18 min.", "Together these used 9.4 vCPU-hours.", "These runs were for 5 cuts of its faces together."]}}